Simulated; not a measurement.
{"subject": "Segregation of Mo in place of Cu to the (112)[1-10] symmetric tilt boundary of CuAl2 (θ phase)", "series": ["Guests in place of Cu at the (112)[1-10] symmetric tilt boundary of CuAl2 (θ phase), in which the guest changes", "Mo in place of Cu at the grain boundaries of CuAl2 (θ phase), in which the boundary changes"], "method": "Plane-wave PAW r²SCAN, at a cutoff of 450 eV, with no spin–orbit coupling, zero-point energy or entropy. The periodic cell has 138 sites and one guest for every 0.83 nm² of the boundary, 9.8 Å from its images. Its size is fixed, and its second boundary, whose atoms are held, is 12.1 Å away. The learned potential PET-MAD proposed forms at the boundary from 61 starts. r²SCAN relaxed 9 of those forms, mostly the likeliest to be lowest. The perfect crystal, in a cell of 96 sites, was searched likewise. Throughout, the perfect crystal included, the guest replaces one Cu atom. It may prefer another sort of site, which isn't compared here. A guest beside a vacancy wasn't tried, and a large one may lie lower there. Relaxations ran to 0.015 eV/Å, looser than the program's default, on 6 k-points with a Gaussian smearing of 0.25 eV. Each energy is a single point on 31 k-points, at a smearing of 0.15 eV, with a search for lower electronic states, extrapolated to no smearing. In those the program solves a few k-points and interpolates to the rest, which isn't its default, and the search's trials take a coarser mesh. The other cells' meshes are about as dense. The other methods are such single points on r²SCAN's lowest structures, scaled to their own volume of CuAl2: PBEsol (360 eV, lengths × 1.0011) and RPBE (360 eV, lengths × 1.0199). Neighbours are an element's atoms up to 1.25 times as far as its nearest. A Bader charge is left out where the program warned that the basins are ill-defined. A segregation energy is a form's energy less that of the guest's lowest form in the perfect crystal, so a negative one means that the boundary binds it. Whether the guest would dissolve or precipitate isn't tested.", "known_errors": "In our tests on 6 cases in conducting compounds, twice the area moved the lowest segregation energy by 0.03 eV on average (3% of the mean size, and at most 0.05 eV), and the change in the work of separation by 0.02 eV on average (2% of the mean size, and at most 0.03 eV). Harder searches on other potentials found a form over 0.05 eV lower, in the bulk or at the boundary, in 1 of 20 random cases, and on the faces in 1 of 20. The wider cells were of NiAl, RuAl and TiN, the searches were in those, ZrN and TaN, and neither had a silicide or an antisite.", "lab_check": "Too few measurements could be compared to pass or fail our segregation energies in conducting compounds. Against the only one, a loosely measured free energy in NiAl, r²SCAN bound the guest too strongly, by 438% of the measured size.", "clean_boundary": {"method": "r²SCAN", "crystal": "θ phase", "disorientation_deg": 59.03, "energy_J_m2": 0.232, "excess_volume_A": 0.06, "work_of_separation_J_m2": 2.27, "roomiest_hole_radius_A": 2.33, "roomiest_hole_radius_in_the_bulk_A": 1.85, "repeat_in_coincidence_cells": 2, "found_by": "A search of 14,672 trials on interatomic potentials, ranked by the learned PET-MAD, varied the grains' slide, the boundary's number of atoms and its repeat, at the crystal's composition. r²SCAN relaxed the lowest candidates, and this is the lowest of those that ended soundly, or the simplest that ties with it."}, "in_the_perfect_crystal": [{"form": "in place of Cu", "r²SCAN": {"site_without_the_guest": {"neighbours": "2 Cu at a mean 2.40 Å and 8 Al at a mean 2.56 Å", "Voronoi_volume_A3": 12.1}, "guest_to_neighbours_A": {"Cu": [2.47, 2.47], "Al": [2.6, 2.6, 2.6, 2.6, 2.6, 2.6, 2.61, 2.61]}, "guest_Voronoi_volume_A3": 12.9, "largest_move_of_the_host_A": 0.07, "guest_Bader_charge_e": -2.97}}], "at_the_boundary": [{"form": "in place of Cu, on the plane", "such_places_per_nm2": 1.21, "r²SCAN": {"site_without_the_guest": {"neighbours": "7 Al at a mean 2.59 Å and 2 Cu at a mean 2.60 Å", "Voronoi_volume_A3": 13.8}, "guest_off_that_site_A": 0.39, "guest_to_neighbours_A": {"Al": [2.54, 2.65, 2.66, 2.66, 2.66, 2.72, 2.76, 2.84, 2.94], "Cu": [2.65, 2.98, 3.03]}, "guest_Voronoi_volume_A3": 14.6, "largest_move_of_the_host_A": 0.32, "guest_Bader_charge_e": -2.18, "segregation_energy_eV": -1.16}}, {"form": "in place of Cu, on the plane (the roomiest site)", "such_places_per_nm2": 1.21, "r²SCAN": {"site_without_the_guest": {"neighbours": "9 Al at a mean 2.68 Å and 2 Cu at a mean 2.70 Å", "Voronoi_volume_A3": 13.9}, "guest_to_neighbours_A": {"Al": [2.51, 2.63, 2.64, 2.65, 2.71, 2.72, 2.78, 2.8, 2.83], "Cu": [2.63, 2.9]}, "guest_Voronoi_volume_A3": 14.4, "largest_move_of_the_host_A": 0.26, "segregation_energy_eV": -1.06}}, {"form": "in place of Cu, 1.9 Å from the plane", "such_places_per_nm2": 1.21, "r²SCAN": {"site_without_the_guest": {"neighbours": "9 Al at a mean 2.63 Å and 2 Cu at a mean 2.62 Å", "Voronoi_volume_A3": 13.0}, "guest_to_neighbours_A": {"Al": [2.54, 2.55, 2.58, 2.58, 2.61, 2.63, 2.64, 2.72, 2.72], "Cu": [2.6, 2.81]}, "guest_Voronoi_volume_A3": 13.2, "largest_move_of_the_host_A": 0.25, "guest_Bader_charge_e": -3.38, "segregation_energy_eV": -1.04}}, {"form": "in place of Cu, 1.5 Å from the plane", "such_places_per_nm2": 1.21, "r²SCAN": {"site_without_the_guest": {"neighbours": "8 Al at a mean 2.59 Å and 2 Cu at a mean 2.62 Å", "Voronoi_volume_A3": 13.1}, "guest_to_neighbours_A": {"Al": [2.52, 2.54, 2.57, 2.62, 2.64, 2.66, 2.68, 2.69, 2.77], "Cu": [2.61, 2.84]}, "guest_Voronoi_volume_A3": 13.3, "largest_move_of_the_host_A": 0.34, "guest_Bader_charge_e": -3.15, "segregation_energy_eV": -0.92}}, {"form": "in place of Cu, 1.9 Å from the plane", "such_places_per_nm2": 1.21, "r²SCAN": {"site_without_the_guest": {"neighbours": "8 Al at a mean 2.58 Å and 2 Cu at a mean 2.70 Å", "Voronoi_volume_A3": 13.3}, "guest_to_neighbours_A": {"Al": [2.53, 2.55, 2.59, 2.59, 2.6, 2.63, 2.64, 2.71, 2.75], "Cu": [2.59, 2.86]}, "guest_Voronoi_volume_A3": 13.3, "largest_move_of_the_host_A": 0.43, "guest_Bader_charge_e": -3.43, "segregation_energy_eV": -0.9}}, {"form": "in place of Cu, 0.2 Å from the plane", "such_places_per_nm2": 1.21, "r²SCAN": {"site_without_the_guest": {"neighbours": "7 Al at a mean 2.52 Å and 3 Cu at a mean 2.75 Å", "Voronoi_volume_A3": 13.1}, "guest_to_neighbours_A": {"Al": [2.47, 2.62, 2.64, 2.65, 2.69, 2.7, 2.79, 2.98, 3.03], "Cu": [2.68, 2.76, 3.11]}, "guest_Voronoi_volume_A3": 14.6, "largest_move_of_the_host_A": 0.81, "segregation_energy_eV": -0.85}}, {"form": "in place of Cu, 1.6 Å from the plane (the tightest site)", "such_places_per_nm2": 1.21, "r²SCAN": {"site_without_the_guest": {"neighbours": "8 Al at a mean 2.55 Å and 2 Cu at a mean 2.48 Å", "Voronoi_volume_A3": 12.3}, "guest_to_neighbours_A": {"Al": [2.52, 2.52, 2.59, 2.6, 2.65, 2.66, 2.67, 2.69, 2.91], "Cu": [2.62, 2.78, 3.14]}, "guest_Voronoi_volume_A3": 13.5, "largest_move_of_the_host_A": 1.16, "guest_Bader_charge_e": -2.97, "segregation_energy_eV": -0.68}}], "lowest_form": {"segregation_energy_eV": {"r²SCAN": -1.16, "PBEsol": -0.96, "RPBE": -0.84}, "agreement": "The methods agree on the sign. In r²SCAN, PBEsol and RPBE the boundary binds the guest. They span 0.32 eV, or 28% of the largest."}, "cohesion": {"method": "The cell is parted at the weakest cut that was found for the clean boundary (others may be as weak) by 13 Å of vacuum, with a dipole correction, and relaxed. The change in the work of separation is the guest's energy on the faces less that in its lowest form at the boundary (Rice and Wang's measure), so a positive one strengthens it and a negative one embrittles it. This is ideal brittle parting, with no plasticity, and it matters only as far as the guest gathers there. r²SCAN relaxed 4 of the potential's forms on the faces.", "lab_check": "Too few measurements could be compared to pass or fail our changes to cohesion in conducting compounds. r²SCAN had the right sign for 0 of 2 guests that mechanical tests find to strengthen NiAl's boundaries, or for 2 of 2 with the guest left where the cut finds it. No other compound was checked.", "doubts": ["Some of these results are doubtful; see the notes after them."], "with_the_guest_in_its_lowest_form_on_or_just_under_either_face": {"form": "in place of Cu, 1.6 Å beneath the outermost plane of a face that ends in Al", "r²SCAN": {"site_without_the_guest": {"neighbours": "8 Al at a mean 2.65 Å and 2 Cu at a mean 2.58 Å", "Voronoi_volume_A3": 14.9}, "guest_to_neighbours_A": {"Al": [2.56, 2.64, 2.66, 2.66, 2.66, 2.69, 2.77, 2.79, 2.79], "Cu": [2.67, 2.73]}, "guest_Voronoi_volume_A3": 15.3, "largest_move_of_the_host_A": 0.42, "guest_Bader_charge_e": -2.35, "change_in_work_function_eV": -0.07, "segregation_energy_eV": -1.02}, "at_this_coverage": {"r²SCAN": {"J_m2": 0.03, "percent_of_the_clean_work": 1.3}}}, "with_the_guest_left_where_that_cut_finds_it": {"form": "in place of Cu, 0.3 Å beneath the outermost plane of a face that ends in Al", "r²SCAN": {"site_without_the_guest": {"neighbours": "6 Al at a mean 2.53 Å and 2 Cu at a mean 2.64 Å"}, "guest_off_that_site_A": 0.31, "guest_to_neighbours_A": {"Al": [2.53, 2.54, 2.54, 2.55, 2.55, 2.84], "Cu": [2.73, 2.86]}, "largest_move_of_the_host_A": 0.34, "guest_Bader_charge_e": -2.57, "change_in_work_function_eV": -0.02, "segregation_energy_eV": -0.12}, "change_in_work_of_separation_eV_per_guest": {"r²SCAN": 1.05, "PBEsol": 0.98, "RPBE": 0.89}, "at_this_coverage": {"r²SCAN": {"J_m2": 0.2, "percent_of_the_clean_work": 9.0}}, "agreement": "The methods agree on the sign. In r²SCAN, PBEsol and RPBE it raises the work of this parting, which isn't the easiest. They span 0.16 eV, or 15% of the largest."}, "notes_on_the_results": {"doubts": ["So its faces are metastable, and the value of a guest that disturbs them is unsure by up to about 0.7 eV."]}}, "structure": {"about": "The lowest form at the boundary, relaxed in r²SCAN, in Å, from the guest outwards. The boundary is normal to z.", "cell": [[8.487, 4.875, 0.0], [0.0, 9.75, 0.0], [0.0, 0.0, 24.134]], "atoms": "Mo 0.00 0.00 0.00; Al 1.00 0.77 -2.20; Al -1.43 0.69 2.13; Cu -0.75 -1.81 1.79; Al 2.63 -0.33 -0.17; Al 1.46 1.90 1.15; Al -0.67 -2.49 -0.65; Al -0.44 2.58 -0.76; Al -1.80 0.57 -2.02; Al 1.35 -0.50 2.44; Al -2.75 -0.98 0.33; Cu 1.52 -1.78 -1.85; Cu -2.55 1.61 0.22; Al 1.50 -2.79 0.87; Cu -0.73 3.12 1.65; Cu -2.69 -1.88 -1.95; Al -0.51 -1.87 -3.45; Cu -0.69 -0.62 3.97; Cu 1.64 3.18 -2.00; Cu 3.67 -1.76 1.56; Al 3.74 2.02 -1.01; Al 0.12 1.94 3.94; Cu -2.65 3.00 -1.95; Cu 1.62 -0.60 -4.11; Al -2.85 -1.82 3.13; Al 3.71 -0.48 -2.69; Al -0.51 3.02 -3.47; Al -1.48 -4.10 1.93; Al 0.81 -4.17 -2.22; Al -0.51 0.65 -4.76; Cu -2.63 -0.62 -4.04; Al 0.11 -2.99 3.89; Cu 0.10 4.93 0.07; Cu 3.61 3.12 1.54; Al 2.78 1.89 3.78; Al -2.02 -4.31 -2.01; Al -2.80 3.03 3.11; Al 2.41 1.90 -4.18; Cu 3.53 -0.59 3.75; Al 2.57 4.50 -0.19; Al 1.38 4.45 2.40; Al -2.82 0.70 4.52; Al 1.44 -0.64 5.26; Al 2.79 -2.98 3.76; Al 2.39 -2.98 -4.09; Al -3.42 1.82 -4.05; Cu -0.71 4.30 3.86; Cu -0.70 0.64 5.98; Al -4.19 -4.12 1.78; Al -3.43 -3.05 -4.09; Cu 1.61 4.30 -4.14; Al -2.74 -5.67 0.25; Al -0.54 -4.21 -4.78; Al 3.74 4.45 -2.69; Al -1.48 -1.81 5.99; Cu 1.59 0.59 -6.21; Al 0.82 -1.84 -6.18; Al 3.70 -0.68 -5.52; Al -1.89 -1.87 -6.15; Cu -2.65 0.56 -6.14; Cu 3.51 4.30 3.78; Al -2.83 -4.18 4.50; Al -1.48 3.08 5.95; Cu 3.55 0.62 5.86; Al 1.42 4.25 5.23; Al 0.83 3.03 -6.20; Al 1.44 1.90 6.56; Al -1.89 2.99 -6.16; Al 4.21 5.59 1.78; Cu -0.69 -4.23 5.95; Al 1.44 -2.99 6.55; Cu -2.67 -5.51 -4.07; Al -4.17 -1.83 5.87; Al -0.54 0.47 -7.59; Al 3.71 6.83 -1.06; Al 3.73 4.20 -5.52; Al -2.81 0.56 7.35; Cu -2.66 -4.32 -6.16; Al 3.69 1.85 -6.83; Al 0.11 -0.61 8.03; Cu -0.68 1.87 8.03; Cu 1.60 5.47 -6.20; Al 2.78 -0.66 7.96; Cu -0.66 -3.03 8.04; Al 2.36 -0.68 -8.28; Cu 1.55 1.78 -8.31; Cu 3.55 5.48 5.88; Al -0.54 -4.40 -7.59; Cu -2.67 1.74 -8.23; Cu 3.55 1.82 7.97; Al -2.82 -4.31 7.31; Al -3.48 -0.73 -8.21; Cu 1.59 -3.08 -8.26; Al 0.10 4.27 8.02; Cu -2.68 -3.12 -8.22; Al -0.56 -1.89 -8.98; Al -2.80 -1.79 8.65; Al 2.76 4.20 7.95; Al -0.59 3.03 -8.96; Al 2.36 4.17 -8.28; Al -2.80 3.11 8.64; Al 1.45 1.67 9.34; Al -4.19 -6.70 5.87; Al 1.47 -3.10 9.36; Al -1.38 0.65 10.05; Al 3.72 6.72 -6.83; Al 0.77 0.40 -10.25; Cu -0.64 -1.76 10.14; Al -1.98 0.38 -10.20; Al 3.67 1.71 -9.64; Al -3.46 -5.61 -8.22; Cu -0.64 3.08 10.14; Al -4.20 0.47 9.87; Cu 1.52 -1.93 -10.48; Cu -2.68 -1.96 -10.39; Cu 3.55 6.70 7.96; Cu 3.64 -1.90 10.20; Cu 1.41 2.97 -10.50; Al -1.31 -4.18 10.13; Cu -2.68 2.91 -10.40; Al 1.43 -0.78 11.04; Cu 3.64 2.95 10.24; Al -2.08 -4.41 -10.21; Al 0.91 5.38 -10.20; Al -4.17 -4.37 9.88; Al 3.61 -0.72 -10.99; Al 1.52 4.20 10.77; Al -2.68 -1.23 11.41; Al -0.66 1.94 -11.81; Al -0.54 -2.68 -11.74; Al 2.34 1.58 11.87; Al 3.71 6.48 -9.65; Al 3.59 4.08 -11.18; Cu -3.43 1.25 12.02; Al 2.54 -3.29 11.89; Cu -0.52 4.38 -11.83; Cu -3.71 -3.53 -12.02; Al -2.78 -6.05 11.41"}, "run_times": ["relaxations with the learned potential PET-MAD, which propose the guest's sites, 3 runs (96 to 138 atoms): 65 to 270 s each on 16 vCPUs (AMD EPYC, Intel Xeon).", "r²SCAN relaxation, 18 runs (96 to 138 atoms): 84 to 1,484 s each on 8 vCPUs (AMD EPYC, Intel Xeon).", "r²SCAN single point, with a search for lower electronic states, in the DFT code (96 atoms): 375 s on 8 vCPUs (AMD EPYC).", "r²SCAN single point, with a search for lower electronic states, in the DFT code, 2 runs (96 to 138 atoms): 24 to 51 s each on one H200.", "PBEsol stresses of the perfect crystal, for its lattice, in the DFT code (6 atoms): 51 s on 16 vCPUs (AMD EPYC).", "PBEsol single point, with a search for lower electronic states, in the DFT code, 2 runs (96 atoms): 142 to 158 s each on 8 vCPUs (AMD EPYC).", "RPBE stresses of the perfect crystal, for its lattice, in the DFT code (6 atoms): 49 s on 16 vCPUs (AMD EPYC).", "RPBE single point, with a search for lower electronic states, in the DFT code, 2 runs (96 atoms): 138 to 188 s each on 8 vCPUs (AMD EPYC).", "r²SCAN single point, with a search for lower electronic states, in the DFT code, 10 runs (138 atoms): 23 to 40 s each on one H100.", "r²SCAN relaxation, in which at least one calculation stopped for want of memory: 326 s on 8 vCPUs (AMD EPYC).", "r²SCAN relaxation (138 atoms): 477 s on 16 vCPUs (Intel Xeon).", "PBEsol single point, with a search for lower electronic states, in the DFT code, 4 runs (138 atoms): 16 to 24 s each on one H100.", "RPBE single point, with a search for lower electronic states, in the DFT code, 4 runs (138 atoms): 21 to 26 s each on one H100.", "RPBE single point, with a search for lower electronic states, in the DFT code (138 atoms): 16 s on one H200.", "r²SCAN relaxation, 4 runs (138 atoms): 25 to 46 s each on one H100.", "PBEsol single point, with a search for lower electronic states, in the DFT code (138 atoms): 28 s on one H200."]}